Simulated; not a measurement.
{"formula": "BaCuF6", "space_group": "R-3m", "property": "orbital make-up of the electronic states", "method": {"name": "r²SCAN, with Löwdin's projections of the states", "program": "our DFT code", "known_error": "In our tests on 61 crystals, our DFT code and VASP agreed within 0.05 eV on a centre and 1 point on a share nine times in ten, but another choice of orbitals often changes a share by 10 to 60% of itself, and typically moves a centre by 0.1 eV, or by 0.3 for an early metal's d and 0.7 for a metal's p."}, "notes": ["Our DFT code projects the states on free atoms' orbitals, made orthogonal by Löwdin's method, and our own script averages over energy, so counts and shares are approximate.", "A shell's centre is the mean energy of the middle 80% of its filled states, over all its element's atoms, and its marks are the means around their 10% and 90% points. Its count includes its share of the bonds, so a formally empty shell has one too.", "What a shell has below the lowest energy that is counted, as in the 2s bands of N, O and F, is left out, so its count can be short.", "Energies are from the Fermi level, and states are counted down to −12 eV, or −17 for Ba 5p. A shell may have gaps between its marks, so its centre is a mean and needn't be a level. Weight in a distant band can pull a mark far out, and the centre too.", "Densities of states are of both spins, and are converged to about 5%, except beside narrow peaks and in dips. Those at the Fermi level are averaged over about 0.1 eV, so beside a steep edge they take in its tail.", "The rest of the states lies in shells that aren't named, such as most elements' outer s, or in no orbital, as between the atoms. Most metals' empty p shells aren't projected on, so their neighbours' counts and shares take in part of that weight.", "The empty d shell of Ba is projected on for the shares, and not for the counts.", "The d shell of Ba is wide enough to take in part of the neighbours' states, so its weight at the Fermi level can be too high.", "These states are calculated without spin–orbit coupling, which would split Ba 5p.", "The remaining notes are on the crystal's structure and ground state.", "Without a U, r²SCAN can turn an insulating oxide or halide with moments into a metal.", "r²SCAN can give a metal moments that are too large, or that the real one lacks, and can choose the wrong order."], "caution": "The crystal's structure or ground state is in some doubt; see the notes after the results.", "values": {"filled_shells": {"Ba 5p": {"electrons_per_atom": 6.0, "centre_eV": -8.9, "lower_mark_eV": -9.0, "upper_mark_eV": -7.5}, "Cu 3d": {"electrons_per_atom": 8.6, "centre_eV": -4.37, "lower_mark_eV": -5.8, "upper_mark_eV": -1.3}, "F 2p": {"electrons_per_atom": 5.6, "centre_eV": -2.18, "lower_mark_eV": -4.7, "upper_mark_eV": -1.0}}, "states_at_the_fermi_level_per_eV_per_atom": 0.56, "mean_states_per_eV_per_atom_in_ranges_from_the_fermi_level": {"−1.5 to 0 eV": 1.07, "−0.3 to 0 eV": 0.42, "0 to 0.3 eV": 0.42, "0 to 1.5 eV": 0.25}, "shares_at_the_fermi_level_percent": {"F 2p": 67, "Cu 3d": 30, "Ba 5d": 1, "the rest": 2}, "states_at_the_fermi_level_per_eV_per_atom_of_its_element": {"Ba 5d": 0.032, "Cu 3d": 1.35, "F 2p": 0.5}}, "structure": {"cell": {"a": 7.373, "c": 6.968}, "sites": [["Ba", "3a", 0, 0, 0], ["Cu", "3b", 0, 0, 0.5], ["F", "18h", 0.114, 0.886, 0.6572]], "relaxed_in": "r²SCAN", "starting_structure": "a calculated one, made by putting other elements into a structure from the Materials Project or the Crystallography Open Database and relaxing it with the learned potential PET-OMat"}, "ground_state": {"method": "r²SCAN", "program": "our DFT code", "energy_above_hull_meV_per_atom": 11, "magnetic_order": "ferromagnetic", "kind_of_order_is_decided_in_this_method": false}, "notes_on_the_results": {"notes": ["Within 1.5 eV of the Fermi level the density of states, per eV and atom and averaged over about 0.1 eV, is highest (2.62) at −1.45 eV. It stays above half of that from −2.18 to −0.88 eV, which reaches beyond those 1.5 eV. Unaveraged, it is under 0.002, as in a gap or a very light band, from about +0.23 to +0.93 eV.", "The remaining notes are on the crystal's structure and ground state.", "The magnetic order is undecided, since the lowest states are too close to rank with confidence.", "The Cu ions lie on a symmetry axis and, by a rough count from the net moment, may have their d level partly filled. Uniform strains that split it led to no clearly lower state, but no run started from a Jahn–Teller distortion that alternates from ion to ion. So r²SCAN could have missed a gap that needs such a distortion, or an order of the orbitals or charges."]}, "run_times": {"this_property": ["Our DFT code, r²SCAN single point with density of states, 2 runs (8 atoms, 8×8×8 k-mesh, 14×14×14 k-mesh for the density of states, spin-polarised): 16 to 22 s each on 16 vCPUs (AMD EPYC).", "Of these, the runs added for the analysis of the shells (methods run: r²SCAN) used 4.3 vCPU-minutes.", "Of these, the runs added for the analysis of the Fermi level (methods run: r²SCAN) used 5.9 vCPU-minutes.", "A calculation may also rest on runs that weren't added for it."]}}